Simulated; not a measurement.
{"formula": "GaRhCl6", "space_group": "C2", "property": "one free layer's structure and bands, and the energy to peel it off the crystal", "method": {"name": "r²SCAN+rVV10, with HSE06 for the gap that is marked so", "program": "dft", "known_error": "In our tests its exfoliation energies lay within the wide scatter of measurements for three crystals and 35% under the one measurement for a fourth, the gaps of 11 monolayers were on average a fifth narrower than tunnelling spectra give on a substrate (which itself narrows them), and the ionisation energies of three dichalcogenides were within 0.15 eV of the usual values on a substrate, so that with the narrow gaps their affinities came out 0.4 to 0.6 eV too large, while wide-gap BN's ionisation energy was 1.5 eV too small. Those tests were all without HSE06."}, "notes": ["Here k is in the reciprocal vectors of the layer's cell.", "The layer's values leave out spin–orbit coupling.", "The shortest contact between the crystal's layers is Cl–Cl.", "The layer was relaxed with about 14 Å of vacuum between its images, keeping its symmetry, and wasn't tested for distortions or unstable vibrations. Its cell is converged to about 0.3% by its stress, with any steps made between relaxations in fixed cells.", "The space group and the ground state are the bulk crystal's, as are the sizes of the errors in the later notes, though their warnings about the method hold for the layer too.", "The remaining notes are on the crystal's structure and ground state.", "In our tests on compounds of Rh, Ir, Pd, Pt or Au with oxygen or a halogen, the gap in r²SCAN+rVV10 was typically 30 to 50% narrower than HSE06's, which may itself be too wide."], "caution": "Some of these results are doubtful; see the notes after them.", "values": {"exfoliation_energy_meV_per_Å2": 13.3, "exfoliation_energy_meV_per_atom": 52, "layer_band_gap_eV": 2.45, "layer_gap_is_direct": null, "layer_least_direct_gap_eV": 2.46, "layer_least_direct_gap_at": "a point near k = (0.25, 0.17)", "layer_band_gap_hse06_eV": 3.78, "layer_ionisation_energy_eV": 7.29, "layer_electron_affinity_eV": 4.84, "layer_magnetic_order": "none", "layer_thickness_between_outermost_nuclei_Å": 2.66, "layer_strain_when_freed_percent": {"least": -0.1, "greatest": 0.1}, "layer_spacing_in_the_crystal_Å": 5.74, "shortest_contact_between_layers_Å": 3.6}, "structure": {"free_layer": {"layer_group_in_its_standard_setting": "p312", "cell": {"a": 5.993, "b": 5.993, "gamma": 120.0}, "columns": ["element", "x", "y", "height_Å"], "atoms": [["Ga", 0.3333, 0.6667, 0.0], ["Rh", 0.0, 0.0, 0.0], ["Cl", 0.0179, 0.6885, -1.332], ["Cl", 0.3115, 0.3294, -1.332], ["Cl", 0.6706, 0.9821, -1.332], ["Cl", 0.0179, 0.3294, 1.332], ["Cl", 0.3115, 0.9821, 1.332], ["Cl", 0.6706, 0.6885, 1.332]], "relaxed_in": "r²SCAN+rVV10"}, "bulk_crystal": {"cell": {"a": 5.997, "b": 10.375, "c": 6.054, "beta": 108.54}, "sites": [["Ga", "2a", 0, 0, 0], ["Rh", "2a", 0, 0.3333, 0], ["Cl", "4c", 0.2208, 0.1686, 0.2332], ["Cl", "4c", 0.247, 0.4897, 0.2311], ["Cl", "4c", 0.2531, 0.8419, 0.2307]], "relaxed_in": "r²SCAN+rVV10", "starting_structure": "a guess, made by putting other elements into another crystal's structure, and relaxing or resizing it with learned potentials"}}, "ground_state": {"method": "r²SCAN+rVV10", "program": "dft", "energy_above_hull_meV_per_atom": 0, "magnetic_order": "none"}, "notes_on_the_results": {"notes": ["The layer's gap comes out indirect, with its valence top at M and its conduction bottom at a point 0.6 of the way from Γ to K, but by under 0.1 eV, too little for the method to settle.", "In HSE06, by the DFT code, at the same positions and without spin–orbit coupling, the layer's gap is 3.78 eV, direct or nearly so. The crystal's gap in HSE06 is 3.47 eV."]}, "run_times": {"this_property": ["r²SCAN+rVV10 single point, 9 runs (8 atoms): from 6 s to 18 s (both of those: 80 k-points) on 4 vCPUs, summing to 76 s.", "r²SCAN+rVV10 relaxation in a fixed cell, 2 runs (8 atoms, 16 k-points, cell with vacuum): 8 s (3 steps) and 25 s (4 steps) on 4 vCPUs.", "r²SCAN+rVV10 single point with band energies, 3 runs (8 atoms, 16 k-points, cell with vacuum): from 14 s (bands at 30 k-points) to 27 s (bands at 18 k-points) on 4 vCPUs, summing to 65 s.", "r²SCAN+rVV10 single point with band energies (8 atoms, 16 k-points, bands at 58 k-points, cell with vacuum): 15 s on 16 vCPUs (AMD EPYC).", "HSE06 single point with band energies, 2 runs (8 atoms): 18 s (63 k-points, bands at 5 k-points) and 30 s (32 k-points, bands at 2 k-points, cell with vacuum) on 16 vCPUs.", "Together these used 28 vCPU-minutes."]}}